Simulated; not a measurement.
{"formula": "LaCu3Zn2", "space_group": "Cmcm", "property": "orbital make-up of the electronic states", "method": {"name": "r²SCAN, with Löwdin's projections of the states", "program": "our DFT code", "known_error": "In our tests on 61 crystals, our DFT code and VASP agreed within 0.05 eV on a centre and 1 point on a share nine times in ten, but another choice of orbitals often changes a share by 10 to 60% of itself, and typically moves a centre by 0.1 eV, or by 0.3 for an early metal's d and 0.7 for a metal's p."}, "notes": ["Our DFT code projects the states on free atoms' orbitals, made orthogonal by Löwdin's method, and our own script averages over energy, so counts and shares are approximate.", "A shell's centre is the mean energy of the middle 80% of its filled states, over all its element's atoms, and its marks are the means around their 10% and 90% points. Its count includes its share of the bonds, so a formally empty shell has one too.", "In our tests against measurement (in arXiv:1505.05245 and arXiv:2007.11150), r²SCAN put the d states of Zn and Cd 1.6 to 3.2 eV too high.", "Energies are from the Fermi level, and states are counted down to −12 eV, or −17 for La 5d and Zn 3d. A shell may have gaps between its marks, so its centre is a mean and needn't be a level. Weight in a distant band can pull a mark far out, and the centre too.", "Densities of states are of both spins, and are converged to about 5%, except beside narrow peaks and in dips. Those at the Fermi level are averaged over about 0.1 eV, so beside a steep edge they take in its tail.", "The d shell of La is wide enough to take in part of the neighbours' states, so its weight in the filled states and at the Fermi level can be too high.", "The f shell of La is empty in the free atom, so its count is mixed in from other states, and its weight in the filled states and at the Fermi level depends much on the projection."], "caution": "Some of these results are doubtful; see the notes after them.", "values": {"filled_shells": {"La 5d": {"electrons_per_atom": 2.6, "centre_eV": -2.3, "lower_mark_eV": -5.8, "upper_mark_eV": -0.2}, "La 4f": {"electrons_per_atom": 0.2, "centre_eV": -1.81, "lower_mark_eV": -4.4, "upper_mark_eV": -0.2}, "Cu 3d": {"electrons_per_atom": 9.8, "centre_eV": -3.2, "lower_mark_eV": -4.0, "upper_mark_eV": -2.4}, "Zn 3d": {"electrons_per_atom": 10.0, "centre_eV": -7.5, "lower_mark_eV": -7.9, "upper_mark_eV": -7.0}}, "states_at_the_fermi_level_per_eV_per_atom": 0.37, "mean_states_per_eV_per_atom_in_ranges_from_the_fermi_level": {"−1.5 to 0 eV": 0.4, "−0.3 to 0 eV": 0.48, "0 to 0.3 eV": 0.49, "0 to 1.5 eV": 0.45}, "shares_at_the_fermi_level_percent": {"La 5d": 37, "Cu 3d": 9, "La 4f": 5, "Zn 3d": 1, "the rest": 48}, "states_at_the_fermi_level_per_eV_per_atom_of_its_element": {"La 5d": 0.83, "La 4f": 0.1, "Cu 3d": 0.069, "Zn 3d": 0.008}}, "structure": {"cell": {"a": 9.732, "b": 8.201, "c": 5.062}, "sites": [["La", "4c", 0, 0.1908, 0.25], ["Cu", "4c", 0, 0.5688, 0.25], ["Cu", "8g", 0.1836, 0.7702, 0.25], ["Zn", "8e", 0.283, 0, 0]], "relaxed_in": "r²SCAN", "starting_structure": "a calculated one from the Alexandria database"}, "ground_state": {"method": "r²SCAN", "program": "our DFT code", "energy_above_hull_meV_per_atom": 14, "magnetic_order": "none"}, "notes_on_the_results": {"notes": ["Within 1.5 eV of the Fermi level the density of states, per eV and atom and averaged over about 0.1 eV, is highest (0.67) at +0.30 eV. It stays above half of that from −0.68 to +0.93 eV. Within 1.5 eV of the Fermi level it is lowest (0.23) at +1.45 eV.", "The rest of the states lies in shells that aren't named, such as most elements' outer s, or in no orbital, as between the atoms. At the Fermi level it is so large that the named shells are a poor description. Most metals' empty p shells aren't projected on, so their neighbours' counts and shares take in part of that weight.", "The remaining notes are on the crystal's structure and ground state.", "Another structure of this formula, one built by analogy with a form of LaCu₃Al₂, in space group Cmmm, lies 14 meV per atom below the crystal."]}, "run_times": {"this_property": ["Our DFT code, r²SCAN single point with density of states (12 atoms, 252 k-points, 1,573-point k-mesh for the density of states): 51 s on 16 vCPUs (Intel Xeon)."]}}